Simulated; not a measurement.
{"formula": "Sr2Pt4Zn3In", "space_group": "P-4m2", "property": "Bader charges", "method": {"name": "r²SCAN, with Bader's analysis of the density", "program": "our DFT code", "known_error": "In our tests on over 100 crystals, our DFT code's and VASP's mean charges of an element differed by 0.01 e in the median, and by about 0.3 e at most, in perchlorates, where our DFT code's match a calculation with all the electrons."}, "notes": ["Sites are numbered by element in the order of the structure's list, and are given only where an element's atoms differ by 0.05 e or more.", "A Bader charge is not an oxidation state: in a salt it's usually smaller, and in an alloy it also counts how the atoms share the space.", "Our own script averages the atoms' charges, and gives any maximum of the density on a bond between two like atoms of a non-metal or metalloid to those atoms.", "Electrons between the atoms, as in an electride, count as an atom's unless the density has a maximum there.", "The values leave out spin–orbit coupling."], "values": {"mean_charges_e": {"Sr": 1.44, "Pt": -1.12, "Zn": 0.34, "In": 0.57}, "charges_of_unlike_sites_e": {"Pt1": -0.86, "Pt2": -0.86, "Pt3": -1.38}, "mean_basin_volumes_Å3": {"Sr": 18.1, "Pt": 26.0, "Zn": 14.3, "In": 19.1}}, "structure": {"cell": {"a": 4.323, "c": 10.825}, "sites": [["Sr", "2g", 0, 0.5, 0.2343], ["Pt", "1a", 0, 0, 0], ["Pt", "1b", 0.5, 0.5, 0], ["Pt", "2g", 0, 0.5, 0.6432], ["Zn", "1c", 0.5, 0.5, 0.5], ["Zn", "2g", 0, 0.5, 0.8759], ["In", "1d", 0, 0, 0.5]], "relaxed_in": "r²SCAN", "starting_structure": "a calculated one from the Alexandria database"}, "ground_state": {"method": "r²SCAN", "program": "our DFT code", "energy_above_hull_meV_per_atom": 30, "magnetic_order": "none"}, "run_times": {"this_property": ["Our DFT code, r²SCAN single point with Bader charges (10 atoms, 432 k-points): 46 s on 4 vCPUs (AMD EPYC)."]}}